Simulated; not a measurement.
{"formula": "MgTi2O5", "space_group": "P2_1", "property": "dielectric response", "method": {"name": "r²SCAN perturbation theory, at 0 K", "program": "dft", "known_error": "In our tests against measurements, in r²SCAN, electronic permittivities under 5, in transition metals' compounds, were typically 10% off (4 crystals), and static ones from 20 to 40 were 16% off (20, mostly measured at room temperature)."}, "notes": ["The indices and the reflectance, at normal incidence, hold well below the gap and above the vibrations, and the polarisability is by Clausius and Mossotti's relation. A single permittivity is a mean over directions, and the single index and the reflectance follow from the mean electronic permittivity. The principal indices are listed lowest first, and the birefringence is their spread.", "Tensors have x along a and y in the plane of a and b, and a Born tensor is that of the atom at its site's listed position, with a row for each direction of the field. An element's sites are numbered in the structure's order.", "The listed frequencies are harmonic, at Γ and transverse, with each degenerate set given once. Stability away from Γ wasn't calculated.", "The static permittivity is for a cell that keeps its shape, so it leaves out any part from a piezoelectric strain.", "The remaining notes are on the crystal's structure and ground state.", "In a wide-gap oxide of Ti, V, Nb, Ta, Mo or W, the gap in r²SCAN is typically 0 to 15% below the measured edge of absorption, by our tests."], "caution": "Some of these results are doubtful; see the notes after them.", "values": {"static_permittivity": 22.8, "electronic_permittivity": 4.67, "ionic_permittivity": 18.2, "refractive_index": 2.16, "principal_refractive_indices": [2.111, 2.174, 2.2], "birefringence": 0.089, "reflectance_below_the_gap": 0.135, "electronic_polarisability_Å3_per_formula_unit": 11.9, "static_permittivity_tensor": [[20.9, 0, -0.1], [0, 26.4, 0], [-0.1, 0, 21.2]], "electronic_permittivity_tensor": [[4.84, 0, -0.01], [0, 4.46, 0], [-0.01, 0, 4.72]], "born_charges_e": [{"site": "Mg1", "mean": 2.26, "tensor": [[2.24, -0.05, -0.25], [0, 2.51, 0.06], [0, 0.11, 2.04]]}, {"site": "Mg2", "mean": 2.24, "tensor": [[2.31, 0.15, 0.12], [0.1, 2.07, 0.1], [0.11, 0.24, 2.35]]}, {"site": "Mg3", "mean": 2.27, "tensor": [[2.27, 0.06, 0.15], [-0.02, 2.49, 0.07], [0.01, 0.3, 2.05]]}, {"site": "Ti1", "mean": 5.0, "tensor": [[5.7, -0.39, 0.35], [-0.96, 4.48, 0.38], [-0.09, 0.1, 4.81]]}, {"site": "Ti2", "mean": 5.37, "tensor": [[5.64, 0.52, 0.19], [1.01, 4.55, -0.34], [0.19, -0.35, 5.92]]}, {"site": "Ti3", "mean": 5.67, "tensor": [[5.45, 0.17, 0.23], [0.2, 5.51, -0.55], [0.15, -1.19, 6.05]]}, {"site": "Ti4", "mean": 5.05, "tensor": [[4.97, -0.54, -0.33], [0.55, 5.88, 0.32], [-0.64, 0.63, 4.31]]}, {"site": "Ti5", "mean": 4.72, "tensor": [[5.24, -0.59, -0.67], [-0.62, 3.84, 0.73], [-0.27, 0.63, 5.09]]}, {"site": "Ti6", "mean": 5.22, "tensor": [[5.89, 0.37, 0.01], [0.54, 4.04, -0.67], [0.41, -0.96, 5.72]]}, {"site": "O1", "mean": -2.61, "tensor": [[-1.68, 0.16, -0.02], [0.12, -4.37, -0.05], [0.01, -0.28, -1.8]]}, {"site": "O2", "mean": -2.83, "tensor": [[-4.34, 1.7, 1.29], [2.05, -2.68, -0.82], [1.4, -0.73, -1.45]]}, {"site": "O3", "mean": -2.51, "tensor": [[-2.08, -0.45, 0.44], [-0.69, -4.26, 0.31], [0.56, 0.37, -1.18]]}, {"site": "O4", "mean": -2.81, "tensor": [[-2.42, -0.23, -1.16], [-0.25, -1.47, -0.05], [-0.95, 0.17, -4.54]]}, {"site": "O5", "mean": -2.47, "tensor": [[-3.15, 0.44, -1.12], [0.34, -1.66, 0.07], [-0.92, -0.18, -2.6]]}, {"site": "O6", "mean": -2.7, "tensor": [[-2.54, -0.43, -0.84], [-0.24, -1.54, 0.18], [-0.86, 0.11, -4.03]]}, {"site": "O7", "mean": -2.78, "tensor": [[-2.5, 0.34, -0.86], [0.14, -1.44, -0.25], [-0.97, -0.02, -4.4]]}, {"site": "O8", "mean": -2.23, "tensor": [[-3.33, 0.31, 0.92], [0.2, -2.1, -0.07], [0.82, -0.17, -1.26]]}, {"site": "O9", "mean": -2.21, "tensor": [[-3.31, -0.26, 0.93], [-0.2, -2.05, 0.07], [0.9, 0.13, -1.27]]}, {"site": "O10", "mean": -2.5, "tensor": [[-1.43, -0.1, 0.17], [0.01, -3.08, 0.09], [0.15, 0.05, -3.0]]}, {"site": "O11", "mean": -2.23, "tensor": [[-3.39, 0.44, 0.91], [0.37, -2.12, -0.14], [0.78, -0.14, -1.19]]}, {"site": "O12", "mean": -2.43, "tensor": [[-2.35, 0.6, -1.02], [0.76, -2.44, 0.24], [-1.02, 0.13, -2.48]]}, {"site": "O13", "mean": -2.22, "tensor": [[-3.34, -0.48, 0.93], [-0.4, -2.05, 0.18], [0.91, 0.21, -1.26]]}, {"site": "O14", "mean": -2.83, "tensor": [[-2.16, 0.4, -0.87], [0.37, -1.85, -0.16], [-1.0, -0.18, -4.46]]}, {"site": "O15", "mean": -2.44, "tensor": [[-1.7, -0.03, 0.5], [0, -2.25, 0.23], [0.33, 0.12, -3.38]]}], "infrared_active_frequencies_cm-1": [109, 116, 121, 125, 126, 128, 134, 136, 150, 150, 157, 164, 165, 175, 177, 181, 183, 188, 194, 195, 200, 202, 207, 209, 210, 214, 216, 222, 226, 227, 232, 240, 247, 247, 253, 259, 263, 263, 265, 272, 275, 280, 284, 287, 289, 296, 305, 307, 311, 316, 316, 318, 320, 326, 327, 333, 333, 336, 338, 339, 341, 346, 352, 357, 358, 360, 361, 366, 371, 372, 380, 386, 388, 391, 391, 394, 396, 404, 406, 411, 413, 414, 419, 426, 426, 429, 438, 440, 441, 446, 447, 450, 452, 456, 462, 464, 472, 480, 482, 488, 488, 492, 492, 495, 500, 512, 513, 521, 521, 524, 552, 565, 565, 574, 593, 602, 604, 616, 632, 650, 654, 655, 663, 675, 689, 700, 713, 715, 751, 751, 761, 763, 766, 782, 784, 796, 800, 806, 813, 828, 834], "permittivity_that_each_adds": [0.01, 0.01, 0.0, 0.0, 0.19, 0.0, 0.16, 0.08, 0.0, 0.14, 0.1, 0.03, 0.0, 0.03, 0.04, 0.15, 0.0, 0.19, 0.07, 0.05, 0.23, 0.03, 0.01, 0.32, 0.01, 0.03, 0.21, 1.05, 0.02, 0.38, 0.15, 0.18, 0.47, 0.0, 0.74, 1.28, 0.03, 0.07, 0.31, 0.3, 1.6, 0.13, 0.81, 0.35, 0.19, 0.3, 0.02, 0.34, 0.01, 0.8, 0.06, 0.0, 0.05, 0.1, 0.26, 0.11, 0.08, 0.11, 0.02, 0.13, 0.01, 0.0, 0.05, 0.0, 0.15, 0.0, 0.21, 0.08, 0.18, 0.06, 0.05, 0.14, 0.01, 0.0, 0.03, 0.0, 0.15, 0.02, 0.27, 0.0, 0.01, 0.0, 0.01, 0.14, 0.09, 0.0, 0.03, 0.58, 0.0, 0.02, 0.15, 0.41, 0.3, 0.0, 0.13, 0.61, 0.04, 0.14, 0.0, 0.18, 0.05, 0.02, 0.03, 0.04, 0.41, 0.02, 0.03, 0.01, 0.0, 0.01, 0.02, 0.0, 0.13, 0.17, 0.0, 0.0, 0.0, 0.05, 0.01, 0.01, 0.0, 0.05, 0.0, 0.05, 0.0, 0.0, 0.06, 0.0, 0.0, 0.0, 0.0, 0.01, 0.13, 0.0, 0.01, 0.01, 0.0, 0.0, 0.0, 0.01, 0.0], "other_optical_frequencies_cm-1": [], "highest_polar_longitudinal_frequency_cm-1": 897}, "measured": ["Measured on MgTi2O5 (alloy, Cmcm): highest zone-centre phonon 784.4 cm⁻¹ (Raman).", "Measured on MgTi2O5 (Cmcm): highest zone-centre phonon 784 cm⁻¹ (at room temperature, by Raman spectroscopy, on a powder).", "Measured on MgTi2O5 (Cmcm): refractive index 2.23 (at 589 nm, greatest principal value).", "Measured on MgTi2O5 (Cmcm): refractive index 2.11 (at 589 nm, least principal value).", "Measured on MgTi2O5 (Cmcm): static permittivity 17.4 (powder, microwave dielectric measurement).", "Measured on MgTi2O5 (pseudobrookite type, Cmcm): static permittivity 16 (ceramic, 293 K, at 1 MHz)."], "structure": {"cell": {"a": 5.215, "b": 9.976, "c": 10.534, "beta": 96.55}, "sites": [["Mg", "2a", 0.0117, 0.0009, 0.3967], ["Mg", "2a", 0.2316, 0.817, 0.9525], ["Mg", "2a", 0.3398, 1, 0.7331], ["Ti", "2a", 0.1024, 0.3174, 0.3765], ["Ti", "2a", 0.1094, 0.6823, 0.3776], ["Ti", "2a", 0.2237, 0.1882, 0.9571], ["Ti", "2a", 0.3194, 0.4984, 0.9359], ["Ti", "2a", 0.4449, 0.3125, 0.711], ["Ti", "2a", 0.4452, 0.6927, 0.7101], ["O", "2a", 0.0289, 0.0034, 0.5911], ["O", "2a", 0.0713, 0.6267, 0.9827], ["O", "2a", 0.0979, 0.3662, 0.9835], ["O", "2a", 0.1387, 0.1807, 0.7741], ["O", "2a", 0.1482, 0.8183, 0.7633], ["O", "2a", 0.1795, 0.3147, 0.5664], ["O", "2a", 0.1919, 0.6857, 0.5622], ["O", "2a", 0.2603, 0.1397, 0.3515], ["O", "2a", 0.2624, 0.8644, 0.3486], ["O", "2a", 0.2878, 0.5032, 0.7497], ["O", "2a", 0.4044, 0.3659, 0.3159], ["O", "2a", 0.4051, 0.0079, 0.9306], ["O", "2a", 0.4137, 0.6377, 0.3186], ["O", "2a", 0.4787, 0.1816, 0.1059], ["O", "2a", 0.4902, 0.8202, 0.1088]], "relaxed_in": "r²SCAN", "starting_structure": "a calculated one from the Materials Project"}, "ground_state": {"method": "r²SCAN", "program": "dft", "energy_above_hull_meV_per_atom": 0, "magnetic_order": "none"}, "notes_on_the_results": {"notes": ["The k-mesh may be coarse for the vibrations. It wasn't refined further, since a small error in their forces would change the static permittivity by under 4%.", "Of the 18.2 that the ions add to the mean permittivity, 1.60 comes from the vibration at 275 cm⁻¹ (kinetic energy 56% O, 27% Ti and 17% Mg). The lowest vibration that adds 0.1 or more is at 126 cm⁻¹ (59% Ti and 39% O), and adds 0.19. The polar vibrations' mean frequency, weighted by what each adds and taken over inverse squares, is 271 cm⁻¹.", "The lowest optical vibration's kinetic energy is 47% Ti, 42% O and 11% Mg, and the highest one's 82% O and 16% Ti."]}, "run_times": {"this_property": ["r²SCAN DFPT Γ-point phonons, permittivity and Born charges with their ground state (48 atoms, 20 k-points, further k-points of its own for the field's response): 8.4 min on 16 vCPUs (Intel Xeon)."]}}